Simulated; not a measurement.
{"formula": "Cr5Al8", "space_group": "R3m", "property": "optical response and colour of a metal", "method": {"name": "r²SCAN", "program": "dft", "known_error": "In our tests on 21 metals, its reflectance near 633 nm missed the measured one by 4 percentage points in the median, but by 19 to 28 in copper, TiN and AuAl₂, and in an earlier test by 38 in VN."}, "notes": ["The spectrum is that of independent particles, without local fields or spin–orbit coupling. The free electrons' damping isn't calculated, but taken as 0.1 eV. The transitions between bands are smeared by 0.1 eV, and their lifetimes, which would smooth peaks and dips, are left out.", "A reflectance is a flat surface's at normal incidence, and the colour is that of its mirror reflection in daylight. They and ε are means over polarisations. The film is free-standing and has that mean ε, and the sunlight is AM1.5G. The sphere is far smaller than the wavelength, and a value for a range is a mean over photon energy.", "These are the figures of the magnetic order that is given, and can change much with that order. The plasma energy and colour can be far off if the moments are false.", "The lowest plasmon is taken as the first energy at which ε₁ rises through zero with an ε₂ under 2, or under 5 if that zero is sharp. The strongest peak of energy loss can lie far higher. Over 8 eV ε₁ often grazes zero, so the plasmon can be many eV wide, and another zero could have counted. Its energy hasn't been tested against measurement.", "The remaining notes are on the crystal's structure and ground state.", "r²SCAN puts the magnetic metals Cr, Fe and Co too low in energy beside many of their compounds, so one that has been made can seem unstable, most of all where that element is among its competing phases.", "r²SCAN can give a metal moments that are too large, or that the real one lacks, and can choose the wrong order.", "r²SCAN's large moments on Cr made several metals' volumes over 5% too large in our tests."], "values": {"unscreened_plasma_energy_of_free_electrons_eV": 1.51, "polarisation_of_plasmon_and_onset": "none, as they are those of the mean ε", "lowest_plasmon_eV": 17.55, "interband_onset_eV": null, "reflectance_percent": {"450 nm": 54, "550 nm": 55, "633 nm": 55, "650 nm": 55}, "permittivity_at_633_nm": {"ε1": 4.5, "ε2": 26}, "interband_ε2": {"0.5 eV": 69, "0.75 eV": 59, "1 eV": 48, "1.25 eV": 39, "1.5 eV": 29, "2 eV": 25, "3 eV": 19, "5 eV": 11}, "colour_CIELAB": {"L*": 79, "a*": -1, "b*": 1, "C*": 1}, "sunlight_absorbed_by_an_opaque_piece_percent": 42, "daylight_through_a_10_nm_film_percent": 17, "width_of_hyperbolic_range_eV": 0.0, "absorption_of_a_small_sphere_in_water_um2_per_um3": {"400 to 700 nm": 11, "700 to 1350 nm": 4.1}, "mean_interband_ε2_from_800_to_2500_nm": 48}, "structure": {"cell": {"a": 13, "c": 7.945}, "sites": [["Cr", "3a", 0, 0, 0], ["Cr", "9b", 0.074, 0.926, 0.7441], ["Cr", "9b", 0.1172, 0.8828, 0.0646], ["Cr", "9b", 0.2186, 0.7814, 0.5845], ["Al", "3a", 0, 0, 0.4977], ["Al", "9b", 0.1169, 0.8831, 0.4292], ["Al", "9b", 0.2157, 0.7843, 0.244], ["Al", "9b", 0.2527, 0.7473, 0.9033], ["Al", "18c", 0.0074, 0.3786, 0.4702]], "relaxed_in": "r²SCAN", "starting_structure": "a measured one from the Crystallography Open Database"}, "ground_state": {"method": "r²SCAN", "program": "dft", "energy_above_hull_meV_per_atom": 165, "magnetic_order": "ferrimagnetic"}, "notes_on_the_results": {"notes": ["With the transitions between bands, the lowest plasmon lies at 17.55 eV, where the mean ε₁ rises through zero and ε₂, with the free electrons' part, is 0.33.", "The mean ε₂ of the transitions between bands is already over 1 at 0.3 eV, the lowest energy that is looked at, so no onset is given. A clear window, in which it stays under 1 just above the plasmon, is looked for only where the plasmon lies under 5 eV.", "At 633 nm, depending on the polarisation, it reflects 53% across c and 59% along c, a contrast of 6 points.", "The absorption of a small sphere of it in water has no strong, clear peak between 0.5 and 5 eV, but rises to 45 μm² per μm³ by 5 eV. The sphere's plasmon needs ε₁ near −3.5 and a small ε₂.", "From 2.48 eV to 3.19 eV, ε₁ is negative for one polarisation and positive for another, and that is the widest of several such stretches. But to count as hyperbolic it has to be larger in size than ε₂ in both, and no such range is 0.05 eV wide. Within that stretch it comes nearest at 2.76 eV, where ε is 1.4 + 20i across c and −2.0 + 21i along c."]}, "run_times": {"this_property": ["r²SCAN single point with independent-particle optics (26 atoms, 256 k-points, 168 empty bands, spin-polarised): 58 min on 16 vCPUs (AMD EPYC)."]}}